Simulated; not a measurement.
{"formula": "Ca4Ga2Sn5", "space_group": "P2/m", "property": "optical response and colour of a metal", "method": {"name": "r²SCAN", "program": "dft", "known_error": "In our tests on 21 metals, its reflectance near 633 nm missed the measured one by 4 percentage points in the median, but by 19 to 28 in copper, TiN and AuAl₂, and in an earlier test by 38 in VN."}, "notes": ["The spectrum is that of independent particles, without local fields or spin–orbit coupling. The free electrons' damping isn't calculated, but taken as 0.1 eV. The transitions between bands are smeared by 0.1 eV, and their lifetimes, which would smooth peaks and dips, are left out.", "A reflectance is a flat surface's at normal incidence, and the colour is that of its mirror reflection in daylight. They and ε are means over polarisations. The film is free-standing and has that mean ε, and the sunlight is AM1.5G. The sphere is far smaller than the wavelength, and a value for a range is a mean over photon energy.", "The lowest plasmon is taken as the first energy at which ε₁ rises through zero with an ε₂ under 2, or under 5 if that zero is sharp. The strongest peak of energy loss can lie far higher. Over 8 eV ε₁ often grazes zero, so the plasmon can be many eV wide, and another zero could have counted. Its energy hasn't been tested against measurement."], "structure": {"cell": {"a": 7.962, "b": 3.482, "c": 10.217, "beta": 93.49}, "sites": [["Ca", "2m", 0.2249, 0, 0.5636], ["Ca", "2m", 0.326, 0, 0.1127], ["Ga", "2n", 0.4415, 0.5, 0.3743], ["Sn", "1b", 0, 0.5, 0], ["Sn", "2n", 0.0823, 0.5, 0.3041], ["Sn", "2n", 0.3193, 0.5, 0.8294]], "relaxed_in": "r²SCAN", "starting_structure": "a calculated one from the Alexandria database"}, "values": {"unscreened_plasma_energy_of_free_electrons_eV": 4.76, "least_unscreened_plasma_energy_over_polarisations_eV": 2.94, "polarisation_of_plasmon_and_onset": "in the direction in which the crystal conducts best", "lowest_plasmon_eV": 13.14, "interband_onset_eV": null, "reflectance_percent": {"450 nm": 66, "550 nm": 68, "633 nm": 71, "650 nm": 71}, "permittivity_at_633_nm": {"ε1": -13, "ε2": 19}, "interband_ε2": {"0.5 eV": 84, "0.75 eV": 58, "1 eV": 51, "1.25 eV": 37, "1.5 eV": 30, "2 eV": 18, "3 eV": 10, "5 eV": 5.2}, "plasmonic_quality_−ε1/ε2_at_633_nm": 0.66, "colour_CIELAB": {"L*": 86, "a*": 0, "b*": 2, "C*": 2}, "sunlight_absorbed_by_an_opaque_piece_percent": 29, "daylight_through_a_10_nm_film_percent": 24, "width_of_hyperbolic_range_eV": 0.0, "absorption_of_a_small_sphere_in_water_um2_per_um3": {"400 to 700 nm": 17, "700 to 1350 nm": 3.2}, "mean_interband_ε2_from_800_to_2500_nm": 49}, "ground_state": {"method": "r²SCAN", "program": "dft", "energy_above_hull_meV_per_atom": 125, "magnetic_order": "none"}, "notes_on_the_results": {"notes": ["The free electrons' plasma energy is 4.76 eV (6.6 along b, 3.9 at 7° from a and 2.9 nearly perpendicular to the ab plane). The plasmon is given for light polarised in the direction in which the crystal conducts best. With the transitions between bands, the lowest plasmon lies at 13.14 eV, where that polarisation's ε₁ rises through zero and ε₂, with the free electrons' part, is 0.25.", "For light polarised in the direction in which the crystal conducts best, the ε₂ of the transitions between bands is already over 1 at 0.3 eV, the lowest energy that is looked at, so no onset is given. A clear window, in which it stays under 1 just above the plasmon, is looked for only where the plasmon lies under 5 eV.", "At 633 nm, by axis, ε is −19 + 10i along b, −13 + 26i at 40° from a and −6.8 + 22i at 44° from c. Depending on the polarisation, the reflectance runs from 62 to 82%, a contrast of 20 points.", "The absorption of a small sphere of it in water has no strong, clear peak between 0.5 and 5 eV, but rises to 100 μm² per μm³ by 5 eV. The sphere's plasmon needs ε₁ near −3.5 and a small ε₂.", "From 0.31 eV to 0.71 eV, ε₁ is negative for one polarisation and positive for another, and that is the widest of several such stretches. But to count as hyperbolic it has to be larger in size than ε₂ in both, and no such range is 0.05 eV wide. Within that stretch it comes nearest at 0.44 eV, where ε is −243 + 130i along b and 20 + 98i perpendicular to the ab plane."]}, "run_times": {"this_property": ["r²SCAN single point with independent-particle optics (11 atoms, 216 k-points, 108-point k-mesh for the optics, 170 bands, k·p interpolation between the k-points): 38 s on 16 vCPUs (Intel Xeon)."]}}